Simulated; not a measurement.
{"formula": "Cu12Sb4S13", "space_group": "I-43m", "property": "relaxed structure and ground state", "method": {"name": "HSEsol", "program": "dft", "in_general": "The crystal is relaxed with density functional theory in a plane-wave PAW code, using HSEsol, a hybrid of PBEsol with a quarter of exact exchange at short range, with spin. DFT starts from a learned potential's guess (PET-MAD or PET-OMat) where that lies near the starting structure, and from the starting structure too where the guess goes far. A few collinear magnetic orders are tried wherever a moment survives, and the relaxation keeps the starting symmetry unless such an order lowers it. All this is at 0 K, for perfectly ordered crystals, without zero-point energy, spin–orbit coupling, a Hubbard U or long-range dispersion forces. Here r²SCAN relaxes each crystal first and searches its magnetic orders. HSEsol then relaxes it again on a coarser k-mesh, and its energy is corrected to the usual mesh by the change that r²SCAN shows between the two. In HSE06, where we tested it, that leaves an error of about 2 meV per atom in an insulator, and up to 20 in a metal. Where both functionals give a crystal no moments and a gap of over 0.15 eV, and r²SCAN shows that the coarser mesh displaces its structure, that is corrected in the same way.", "caveats": ["HSEsol keeps HSE06's screening length, which HSE06's authors chose partly by its agreement with 13 solids' measured band gaps."]}, "notes": ["HSEsol began from r²SCAN's result, and ran on a coarser k-mesh. Its energy is corrected to the usual mesh by the change that r²SCAN shows between the two, which in a metal leaves it uncertain by 5 to 20 meV per atom."], "values": {"volume_Å3_per_atom": 18.56, "density_g_per_cm3": 5.14, "formation_energy_eV_per_atom": -0.324, "band_gap_eV": 0.0, "magnetic_order": "ferromagnetic", "net_spin_moment_μB_per_formula_unit": 2.0, "largest_atomic_spin_moment_μB": 0.13}, "structure": {"cell": {"a": 10.249}, "sites": [["Cu", "12d", 0.25, 0.5, 0], ["Cu", "12e", 0.2205, 0, 0], ["Sb", "8c", 0.23, 0.23, 0.23], ["S", "2a", 0, 0, 0], ["S", "24g", 0.1167, 0.1167, 0.6358]], "relaxed_in": "HSEsol", "starting_structure": "a measured one from the Crystallography Open Database", "before_relaxation": {"space_group": "I-43m", "cell": {"a": 10.329}, "sites": [["Cu", "12d", 0.25, 0.5, 0], ["Cu", "12e", 0.2178, 0, 0], ["Sb", "8c", 0.2313, 0.2313, 0.2313], ["S", "2a", 0, 0, 0], ["S", "24g", 0.116, 0.116, 0.6369]]}}, "measured": ["Measured at 295 K: a = 10.329 Å (Pfitzner et al., Acta Crystallographica B, 1997; COD 2101864). The relaxed volume is 2.3% smaller. In the measured cell, the relaxed fractional coordinates put every atom within 0.03 Å of its measured place."], "notes_on_the_results": {"notes": ["Relaxed Cu₁₂Sb₄S₁₃: space group I-43m, 29 atoms in the primitive cell, 18.56 Å³ per atom, 5.14 g/cm³", "Neighbours: Cu1 has 4 S at 2.29 Å [CuS₄ tetrahedron]. Cu2 has 3 S (2 at 2.24 and 1 at 2.26 Å) [distorted CuS₃ trigonal plane]. Sb has 3 S at 2.42 Å [SbS₃ trigonal pyramid]. S1 has 6 Cu at 2.26 Å. S2 has 3 Cu (1 at 2.24 and 2 at 2.29 Å) and 1 Sb at 2.42 Å. The shortest Cu–Cu distance is 3.20 Å and Cu–Sb 3.34 Å.", "Formation energy: −0.324 eV per atom, from fcc Cu (space group Fm-3m), rhombohedral Sb (space group R-3m) and orthorhombic S₈ (space group Fddd).", "Magnetism: ferromagnetic, with a net moment of 2.00 μB per formula unit (μ₀M = 0.043 T). The moments within atomic spheres, whose radii are about 0.4 of each atom's shortest bond and so grow with it, are Cu1 0.13, Cu2 0.04, S2 0.06 μB. This order is the lowest that a search in r²SCAN found from 14 collinear starts. In r²SCAN itself, the best order with opposed spins lies 6.1 meV per magnetic atom above parallel spins.", "r²SCAN had relaxed the crystal to 18.87 Å³ per atom.", "Band gap (HSEsol): none, so it is a metal."]}, "run_times": {"this_calculation": ["r²SCAN single point, 9 runs (29 atoms): from 20 s (3×3×3 k-mesh) to 2.6 min (3×3×3 k-mesh, spin-polarised) on 4 vCPUs, summing to 14 min.", "r²SCAN single point, 17 runs: from 18 s (29 atoms, 6×6×6 k-mesh) to 6.2 min (29 atoms, 3×3×3 k-mesh, spin-polarised, light settings) on 16 vCPUs, summing to 32 min.", "r²SCAN relaxation (29 atoms, 5×5×5 k-mesh, spin-polarised, 7 steps): 2.6 min on 16 vCPUs (AMD EPYC).", "r²SCAN+U single point, 2 runs (29 atoms): 27 s (4×4×4 k-mesh, light settings) and 74 s (3×3×3 k-mesh, spin-polarised) on 4 vCPUs (AMD EPYC).", "r²SCAN+U single point, 9 runs: from 24 s (29 atoms, 4×4×4 k-mesh, spin-polarised, light settings) to 3.8 min (58 atoms, 32 k-points, spin-polarised, light settings) on 16 vCPUs, summing to 13 min.", "HSEsol single point, 4 runs (29 atoms, 3×3×3 k-mesh): from 75 s to 8.0 min (spin-polarised) on 32 vCPUs, summing to 21 min.", "PBEsol+U single point (29 atoms, 2×2×2 k-mesh, spin-polarised): 33 s on 4 vCPUs (AMD EPYC).", "HSEsol relaxation, 2 runs (29 atoms, 3×3×3 k-mesh): 11 min (5 steps) and 31 min (spin-polarised, 6 steps) on 32 vCPUs (Intel Xeon).", "Together these used 47 vCPU-hours."]}}